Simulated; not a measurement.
{"series": "The residual resistivity of Al (fcc) with Ar on sites of Al", "what_changes": "their number", "about": "These values are gathered from the members' own records, and the series may have further members that aren't given here. A pair of members is compared in the methods that have both. The methods disagree on it if two put it in opposite orders, each by more than any stated margin, and it's otherwise too close to tell if one is within that margin. Signs are counted likewise. A percentage is null where the mean size is within the margin. Agreement between methods doesn't show that they're right.", "quantities": [{"quantity": "the residual resistivity, in µΩ·cm", "methods_and_checks": ["The Kubo–Greenwood formula on plane-wave DFT in VASP, with our own extrapolation from an added scattering rate η to none, in three random supercells of about 200 sites, with their atoms at rest after relaxations by a learned potential and then PBEsol. The cells' scatter leaves a value unsure by several per cent or more, in all the methods alike, so close members' order is unsure. We didn't calculate whether a crystal would hold so much disorder. We compared about 680 of our results with about 3 defects for each 100 sites, in PBEsol, with the dilute limit by another method and program, which they needn't match exactly. In hosts with ample carriers, about 530 defects with no spin gave a median of 0.99 times that limit, with four fifths between 0.78 and 1.22 times, and all between 0.3 and 2.5. Another 70 weak scatterers, whose limit is under 5 µΩ·cm, gave 0.8 to 2.3 times, and 34 that were run with spin 0.2 to 1.9. In semimetals and other hosts with few carriers, 46 gave 0.1 to 3.3 times. That leaves out the cases that we call unresolved and ten whose guests lay in another place, and no larger amount was compared. The functionals share these errors, so their spread is no bound on them. This method narrowly passed its lab check on crystals. r²SCAN (or PBEsol, for three with moments) was off by a factor of 1.32 on average, where our limit for passing is 1.35, against the measured residual resistivities of 21 crystals with 2 to 26% of vacancies or solutes. It gave 0.6 to 1.3 times the measured value, but 3.5 times for one nitride whose perfect crystal is unstable. It put in the right order all ten pairs that differ only in amount, and whose measured values differ by over 20%. None had interstitials or exchanged atoms, and none was of NiAl, TiN, Ru, Mo, Rh or Ir."], "members": [{"member": "2.9 for each 100 of all its sites", "note": "In the relaxation up to 3 of a cell's atoms on sites moved by over 0.6 Å, so many of its defects may have changed their form, and the name says only how they began.", "r²SCAN": 11.0, "PBEsol": 9.7, "LDA": 9.3}, {"member": "5.8 for each 100 of all its sites", "note": "In the relaxation up to 61% of a cell's atoms on sites moved by over 0.6 Å, so the lattice has partly rebuilt itself, and the name says only how it began. A cell changed its shape by 12%, which a film's surroundings might not allow.", "r²SCAN": 35.9, "PBEsol": 33.2, "LDA": 32.8}], "agreement": {"margin": 2.0, "all methods": {"on_each_member's_sign": {"agree": 2, "disagree": 0}, "on_each_pair's_order": {"agree": 1, "disagree": 0}}, "PBEsol against r²SCAN": {"on_each_member's_sign": {"agree": 2, "disagree": 0}, "on_each_pair's_order": {"agree": 1, "disagree": 0}, "mean_difference": -2.0, "mean_absolute_difference_as_percent_of_the_mean_size": 8.5, "mean_absolute_difference_in_changes_between_members_as_percent_of_their_mean_size": 5.6}, "LDA against r²SCAN": {"on_each_member's_sign": {"agree": 2, "disagree": 0}, "on_each_pair's_order": {"agree": 1, "disagree": 0}, "mean_difference": -2.4, "mean_absolute_difference_as_percent_of_the_mean_size": 10.2, "mean_absolute_difference_in_changes_between_members_as_percent_of_their_mean_size": 5.6}}}]}